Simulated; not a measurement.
{"formula": "Mg3(TeO3)2Cl2", "space_group": "C2/m", "property": "Bader charges", "method": {"name": "r²SCAN+rVV10, with Bader's analysis of the density", "program": "our DFT code", "known_error": "In our tests on over 100 crystals, our DFT code's and VASP's mean charges of an element differed by 0.01 e in the median, and by about 0.3 e at most, in perchlorates, where our DFT code's match a calculation with all the electrons."}, "notes": ["A Bader charge is not an oxidation state: in a salt it's usually smaller, and in an alloy it also counts how the atoms share the space.", "Our own script averages the atoms' charges, and gives any maximum of the density on a bond between two like atoms of a non-metal or metalloid to those atoms.", "The values leave out spin–orbit coupling.", "The remaining notes are on the crystal's structure and ground state.", "The gap in r²SCAN+rVV10 is typically 20 to 30% too narrow, by our tests."], "values": {"mean_charges_e": {"Mg": 1.76, "Te": 2.34, "Cl": -0.84, "O": -1.38}, "mean_basin_volumes_Å3": {"Mg": 5.3, "Te": 20.5, "Cl": 34.4, "O": 16.0}}, "structure": {"cell": {"a": 9.443, "b": 6.505, "c": 7.734, "beta": 110.98}, "sites": [["Mg", "2a", 0, 0, 0], ["Mg", "4i", 0.4324, 0, 0.1503], ["Te", "4i", 0.1543, 0, 0.7245], ["Cl", "4i", 0.2683, 0, 0.3377], ["O", "4i", 0.3592, 0, 0.8679], ["O", "8j", 0.0837, 0.1947, 0.854]], "relaxed_in": "r²SCAN+rVV10", "starting_structure": "a calculated one, made by putting other elements into a structure from the Materials Project or the Crystallography Open Database and relaxing it with the learned potential PET-OMat"}, "ground_state": {"method": "r²SCAN+rVV10", "program": "our DFT code", "energy_above_hull_meV_per_atom": 39, "magnetic_order": "none"}, "run_times": {"this_property": ["Our DFT code, r²SCAN+rVV10 single point with Bader charges (13 atoms, 192 k-points): 8 s on 16 vCPUs (AMD EPYC)."]}}